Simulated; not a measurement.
{"formula": "PtN2", "space_group": "Pa-3", "property": "infrared spectrum", "method": {"name": "r²SCAN, from the harmonic vibrations at Γ and the Born charges", "program": "dft", "known_error": "In our tests of r²SCAN on 200 measured infrared and Raman lines of 41 crystals, half of the frequencies were within 1.6% and nine in ten within 7%, soft ones worst, but no intensity was compared with a measurement."}, "notes": ["By symmetry, the optical modes are Ag + Eg + 3Tg, seen in Raman spectra alone; 5Tu, seen in infrared spectra alone; and 2Au + 2Eu, seen in neither.", "Only a few kinds of bond are examined in naming a mode's motion, so it may also stretch others.", "The lines are at their harmonic, transverse frequencies. Stability away from Γ wasn't calculated. Intensities are areas, averaged over directions and for a mole of the formula as it's written. A relative one has the largest as 100, and is null where symmetry forbids the line. Only the main shares of the kinetic energy are given.", "The values leave out spin–orbit coupling.", "The remaining notes are on the crystal's structure and ground state.", "The gap in r²SCAN is typically 20 to 30% too narrow, by our tests."], "caution": "The crystal's structure or ground state is in some doubt; see the notes after the results.", "values": {"infrared_active_lines": 5, "strongest_line_cm-1": 625, "its_intensity_km_per_mol": 413, "total_intensity_km_per_mol": 705, "highest_polar_longitudinal_frequency_cm-1": 654, "lines": [{"frequency_cm-1": 179, "symmetry": "Au", "relative_intensity": null, "raman_active": false, "kinetic_energy": "Pt 97%"}, {"frequency_cm-1": 194, "symmetry": "Tu", "relative_intensity": 6, "raman_active": false, "kinetic_energy": "Pt 96%"}, {"frequency_cm-1": 202, "symmetry": "Eu", "relative_intensity": null, "raman_active": false, "kinetic_energy": "Pt 96%"}, {"frequency_cm-1": 236, "symmetry": "Tu", "relative_intensity": 0, "raman_active": false, "kinetic_energy": "Pt 100%"}, {"frequency_cm-1": 614, "symmetry": "Tu", "relative_intensity": 13, "raman_active": false, "kinetic_energy": "N 98%", "motion": "shifts N₂ groups"}, {"frequency_cm-1": 623, "symmetry": "Eu", "relative_intensity": null, "raman_active": false, "kinetic_energy": "N 96%", "motion": "shifts N₂ groups"}, {"frequency_cm-1": 625, "symmetry": "Tu", "relative_intensity": 100, "raman_active": false, "kinetic_energy": "N 97%", "motion": "shifts N₂ groups"}, {"frequency_cm-1": 634, "symmetry": "Au", "relative_intensity": null, "raman_active": false, "kinetic_energy": "N 97%", "motion": "shifts N₂ groups"}, {"frequency_cm-1": 645, "symmetry": "Tu", "relative_intensity": 51, "raman_active": false, "kinetic_energy": "N 88%", "motion": "shifts N₂ groups"}, {"frequency_cm-1": 726, "symmetry": "Tg", "relative_intensity": null, "raman_active": true, "kinetic_energy": "N 100%", "motion": "turns N₂ groups"}, {"frequency_cm-1": 732, "symmetry": "Eg", "relative_intensity": null, "raman_active": true, "kinetic_energy": "N 100%", "motion": "turns N₂ groups"}, {"frequency_cm-1": 745, "symmetry": "Tg", "relative_intensity": null, "raman_active": true, "kinetic_energy": "N 100%", "motion": "turns N₂ groups"}, {"frequency_cm-1": 872, "symmetry": "Ag", "relative_intensity": null, "raman_active": true, "kinetic_energy": "N 100%", "motion": "stretches N–N"}, {"frequency_cm-1": 903, "symmetry": "Tg", "relative_intensity": null, "raman_active": true, "kinetic_energy": "N 100%", "motion": "stretches N–N"}]}, "structure": {"cell": {"a": 4.82}, "sites": [["Pt", "4a", 0, 0, 0], ["N", "8c", 0.4151, 0.4151, 0.4151]], "relaxed_in": "r²SCAN", "starting_structure": "a calculated one from the Open Quantum Materials Database"}, "ground_state": {"method": "r²SCAN", "program": "dft", "energy_above_hull_meV_per_atom": 359, "magnetic_order": "none"}, "notes_on_the_results": {"notes": ["The Born charges, as means over directions and each element's atoms, are 1.68 for Pt and −0.84 for N. A line's dipole needn't follow from the mean Born charges, since their principal values run from 0.70 to 2.17 for Pt and from −1.50 to 0.47 for N. A flat surface's strongest phonon polariton, at which the permittivity is −1, lies at 654 cm⁻¹.", "The remaining notes are on the crystal's structure and ground state.", "Learned potentials relaxed some other structures of this formula and put them higher, and DFT didn't calculate them, so one may still be lower."]}, "run_times": {"this_property": ["r²SCAN DFPT Γ-point phonons, permittivity and Born charges with their ground state (12 atoms, 128 k-points, 432-point k-mesh for the density and further k-points of its own for the field's response): 42 s on 4 vCPUs (AMD EPYC 9R45)."]}}